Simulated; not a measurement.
{"formula": "Ca5Ga2As6", "space_group": "Pbam", "property": "Bader charges", "method": {"name": "r²SCAN, with Bader's analysis of the density", "program": "our DFT code", "known_error": "In our tests on over 100 crystals, our DFT code's and VASP's mean charges of an element differed by 0.01 e in the median, and by about 0.3 e at most, in perchlorates, where our DFT code's match a calculation with all the electrons."}, "notes": ["Sites are numbered by element in the order of the structure's list, and are given only where an element's atoms differ by 0.05 e or more.", "A Bader charge is not an oxidation state: in a salt it's usually smaller, and in an alloy it also counts how the atoms share the space.", "Our own script averages the atoms' charges, and gives any maximum of the density on a bond between two like atoms of a non-metal or metalloid to those atoms."], "caution": "The crystal's structure or ground state is in some doubt; see the notes after the results.", "structure": {"cell": {"a": 11.38, "b": 13.171, "c": 4.144}, "sites": [["Ca", "2a", 0, 0, 0], ["Ca", "4g", 0.0888, 0.2518, 0], ["Ca", "4g", 0.175, 0.5145, 0], ["Ga", "4h", 0.1723, 0.7121, 0.5], ["As", "4g", 0.1613, 0.8185, 0], ["As", "4h", 0.019, 0.407, 0.5], ["As", "4h", 0.1561, 0.0976, 0.5]], "relaxed_in": "r²SCAN", "starting_structure": "a measured one from the Crystallography Open Database"}, "values": {"mean_charges_e": {"Ca": 1.43, "Ga": 0.53, "As": -1.37}, "charges_of_unlike_sites_e": {"As1": -1.26, "As2": -1.19, "As3": -1.65}, "mean_basin_volumes_Å3": {"Ca": 14.1, "Ga": 17.3, "As": 34.3}}, "ground_state": {"method": "r²SCAN", "program": "our DFT code", "energy_above_hull_meV_per_atom": 0, "magnetic_order": "none"}, "notes_on_the_results": {"notes": ["The remaining notes are on the crystal's structure and ground state.", "In r²SCAN, a gap as narrow as this crystal's is often half the real one, or less."]}, "run_times": {"this_property": ["Our DFT code, r²SCAN single point with Bader charges (26 atoms, 72 k-points): 15 s on 16 vCPUs (AMD EPYC)."]}}